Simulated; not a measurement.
{"series": "A free film of monoclinic (P2₁/c) HfO2 with (111) faces, at its crystal's own lattice, with 4 × (O replaced by 2 F) on each face of the cell", "what_changes": "the thickness", "about": "These values are gathered from the members' own records, and the series may have further members that aren't given here. A pair of members is compared in the methods that have both. The methods disagree on it if two put it in opposite orders, each by more than any stated margin, and it's otherwise too close to tell if one is within that margin. Signs are counted likewise. A percentage is null where the mean size is within the margin. Agreement between methods doesn't show that they're right.", "quantities": [{"quantity": "the mean surface energy of its two faces, against free HF and H2O at 0 K, in J/m²", "methods_and_checks": ["Single points, in VASP unless another code is named, on r²SCAN+rVV10 structures that the learned potential PET-MAD searched, at 0 K with static nuclei. One-shot HSE06 is HSE06's energy and levels on r²SCAN+rVV10's orbitals, without self-consistency. It hasn't been checked against measurements. A search with twice the effort, from another seed, found a lower form, by over 0.02 J/m², in 3 of 34 films with an ending or moved ions that keep their phase. The largest gain was 0.09 J/m², or 8% of their mean surface energy. The records give the forms so found, but a film with no such start may have missed as much."], "members": [{"member": "2 layers", "note": "A film that we count as having left this phase is 0.19 J/m² lower in r²SCAN+rVV10. Any faces with which it leaves its phase are passed over, so its faces needn't be those that it has at other thicknesses.", "r²SCAN+rVV10": -0.71, "r²SCAN": -0.822, "PBEsol": -0.612, "LDA": -0.775, "one-shot HSE06": -0.628, "HSE06": -0.631}, {"member": "3 layers", "note": "It was cut through a plane of cations, which left at least one face grooved or stepped, with its outer plane only partly filled. Its layers here are equal groups of cations in order of their heights as cut, and one may span two planes. It's so thin that our marks say little about its phase. It lies on another cut of the crystal than the one that breaks the fewest bonds, on which it ended higher or left its phase. Like films may lie on either cut, and a difference between them can be mainly due to that. The bare film that its change counts from lies on another cut of the crystal, so that change includes rearranging the film from one cut to the other. Its cut leaves two unlike faces.", "r²SCAN+rVV10": -0.821, "r²SCAN": -1.006, "PBEsol": -0.794, "LDA": -0.848, "one-shot HSE06": -0.911, "HSE06": -0.917}, {"member": "5 layers", "note": "It was cut through a plane of cations, which left at least one face grooved or stepped, with its outer plane only partly filled. Its layers here are equal groups of cations in order of their heights as cut, and one may span two planes. It lies on another cut of the crystal than the one that breaks the fewest bonds, on which it ended higher or left its phase. Like films may lie on either cut, and a difference between them can be mainly due to that. The bare film that its change counts from lies on another cut of the crystal, so that change includes rearranging the film from one cut to the other. Its cut leaves two unlike faces.", "r²SCAN+rVV10": -0.809, "r²SCAN": -1.0, "PBEsol": -0.779, "LDA": -0.834, "one-shot HSE06": -0.89}, {"member": "8 layers", "note": "It was cut through a plane of cations, which left at least one face grooved or stepped, with its outer plane only partly filled. Its layers here are equal groups of cations in order of their heights as cut, and one may span two planes. It lies on another cut of the crystal than the one that breaks the fewest bonds, on which it ended higher or left its phase. Like films may lie on either cut, and a difference between them can be mainly due to that. The bare film that its change counts from lies on another cut of the crystal, so that change includes rearranging the film from one cut to the other. Its cut leaves two unlike faces.", "r²SCAN+rVV10": -0.809, "r²SCAN": -1.001, "PBEsol": -0.78, "LDA": -0.837, "one-shot HSE06": -0.889}], "agreement": {"margin": 0.02, "all methods": {"on_each_member's_sign": {"agree": 4, "disagree": 0}, "on_each_pair's_order": {"agree": 3, "disagree": 0, "too_close_to_tell": 3}}, "r²SCAN against r²SCAN+rVV10": {"on_each_member's_sign": {"agree": 4, "disagree": 0}, "on_each_pair's_order": {"agree": 3, "disagree": 0, "too_close_to_tell": 3}, "mean_difference": -0.17, "mean_absolute_difference_as_percent_of_the_mean_size": 21.6, "mean_absolute_difference_in_changes_between_members_as_percent_of_their_mean_size": 73.9}, "PBEsol against r²SCAN+rVV10": {"on_each_member's_sign": {"agree": 4, "disagree": 0}, "on_each_pair's_order": {"agree": 3, "disagree": 0, "too_close_to_tell": 3}, "mean_difference": 0.046, "mean_absolute_difference_as_percent_of_the_mean_size": 5.8, "mean_absolute_difference_in_changes_between_members_as_percent_of_their_mean_size": 64.3}, "LDA against r²SCAN+rVV10": {"on_each_member's_sign": {"agree": 4, "disagree": 0}, "on_each_pair's_order": {"agree": 3, "disagree": 0, "too_close_to_tell": 3}, "mean_difference": -0.0362, "mean_absolute_difference_as_percent_of_the_mean_size": 4.6, "mean_absolute_difference_in_changes_between_members_as_percent_of_their_mean_size": 36.3}, "one-shot HSE06 against r²SCAN+rVV10": {"on_each_member's_sign": {"agree": 4, "disagree": 0}, "on_each_pair's_order": {"agree": 3, "disagree": 0, "too_close_to_tell": 3}, "mean_difference": -0.0423, "mean_absolute_difference_as_percent_of_the_mean_size": 10.6, "mean_absolute_difference_in_changes_between_members_as_percent_of_their_mean_size": 155.3}, "HSE06 against r²SCAN+rVV10": {"on_each_member's_sign": {"agree": 2, "disagree": 0}, "on_each_pair's_order": {"agree": 1, "disagree": 0}, "mean_difference": -0.0085, "mean_absolute_difference_as_percent_of_the_mean_size": 11.4, "mean_absolute_difference_in_changes_between_members_as_percent_of_their_mean_size": 157.7}}}, {"quantity": "the film's energy over the compound's usual crystal, against free HF and H2O at 0 K, in meV per cation", "methods_and_checks": ["Single points, in VASP unless another code is named, on r²SCAN+rVV10 structures that the learned potential PET-MAD searched, at 0 K with static nuclei. One-shot HSE06 is HSE06's energy and levels on r²SCAN+rVV10's orbitals, without self-consistency. It hasn't been checked against measurements. A search with twice the effort, from another seed, found a lower form, by over 0.02 J/m², in 3 of 34 films with an ending or moved ions that keep their phase. The largest gain was 0.09 J/m², or 8% of their mean surface energy. The records give the forms so found, but a film with no such start may have missed as much."], "members": [{"member": "2 layers", "note": "A film that we count as having left this phase is 0.19 J/m² lower in r²SCAN+rVV10. Any faces with which it leaves its phase are passed over, so its faces needn't be those that it has at other thicknesses.", "r²SCAN+rVV10": -538.2, "r²SCAN": -623.4, "PBEsol": -463.7, "LDA": -587.6, "one-shot HSE06": -476.0, "HSE06": -478.4}, {"member": "3 layers", "note": "It was cut through a plane of cations, which left at least one face grooved or stepped, with its outer plane only partly filled. Its layers here are equal groups of cations in order of their heights as cut, and one may span two planes. It's so thin that our marks say little about its phase. It lies on another cut of the crystal than the one that breaks the fewest bonds, on which it ended higher or left its phase. Like films may lie on either cut, and a difference between them can be mainly due to that. The bare film that its change counts from lies on another cut of the crystal, so that change includes rearranging the film from one cut to the other. Its cut leaves two unlike faces.", "r²SCAN+rVV10": -415.2, "r²SCAN": -508.7, "PBEsol": -401.5, "LDA": -428.7, "one-shot HSE06": -460.5, "HSE06": -463.5}, {"member": "5 layers", "note": "It was cut through a plane of cations, which left at least one face grooved or stepped, with its outer plane only partly filled. Its layers here are equal groups of cations in order of their heights as cut, and one may span two planes. It lies on another cut of the crystal than the one that breaks the fewest bonds, on which it ended higher or left its phase. Like films may lie on either cut, and a difference between them can be mainly due to that. The bare film that its change counts from lies on another cut of the crystal, so that change includes rearranging the film from one cut to the other. Its cut leaves two unlike faces.", "r²SCAN+rVV10": -245.5, "r²SCAN": -303.4, "PBEsol": -236.3, "LDA": -252.9, "one-shot HSE06": -269.8}, {"member": "8 layers", "note": "It was cut through a plane of cations, which left at least one face grooved or stepped, with its outer plane only partly filled. Its layers here are equal groups of cations in order of their heights as cut, and one may span two planes. It lies on another cut of the crystal than the one that breaks the fewest bonds, on which it ended higher or left its phase. Like films may lie on either cut, and a difference between them can be mainly due to that. The bare film that its change counts from lies on another cut of the crystal, so that change includes rearranging the film from one cut to the other. Its cut leaves two unlike faces.", "r²SCAN+rVV10": -153.4, "r²SCAN": -189.7, "PBEsol": -147.9, "LDA": -158.6, "one-shot HSE06": -168.6}], "agreement": {"margin": 3.0, "all methods": {"on_each_member's_sign": {"agree": 4, "disagree": 0}, "on_each_pair's_order": {"agree": 6, "disagree": 0}}, "r²SCAN against r²SCAN+rVV10": {"on_each_member's_sign": {"agree": 4, "disagree": 0}, "on_each_pair's_order": {"agree": 6, "disagree": 0}, "mean_difference": -68.2, "mean_absolute_difference_as_percent_of_the_mean_size": 20.2, "mean_absolute_difference_in_changes_between_members_as_percent_of_their_mean_size": 15.0}, "PBEsol against r²SCAN+rVV10": {"on_each_member's_sign": {"agree": 4, "disagree": 0}, "on_each_pair's_order": {"agree": 6, "disagree": 0}, "mean_difference": 25.7, "mean_absolute_difference_as_percent_of_the_mean_size": 7.6, "mean_absolute_difference_in_changes_between_members_as_percent_of_their_mean_size": 16.0}, "LDA against r²SCAN+rVV10": {"on_each_member's_sign": {"agree": 4, "disagree": 0}, "on_each_pair's_order": {"agree": 6, "disagree": 0}, "mean_difference": -18.9, "mean_absolute_difference_as_percent_of_the_mean_size": 5.6, "mean_absolute_difference_in_changes_between_members_as_percent_of_their_mean_size": 10.5}, "one-shot HSE06 against r²SCAN+rVV10": {"on_each_member's_sign": {"agree": 4, "disagree": 0}, "on_each_pair's_order": {"agree": 6, "disagree": 0}, "mean_difference": -5.65, "mean_absolute_difference_as_percent_of_the_mean_size": 10.9, "mean_absolute_difference_in_changes_between_members_as_percent_of_their_mean_size": 25.0}, "HSE06 against r²SCAN+rVV10": {"on_each_member's_sign": {"agree": 2, "disagree": 0}, "on_each_pair's_order": {"agree": 1, "disagree": 0}, "mean_difference": 5.75, "mean_absolute_difference_as_percent_of_the_mean_size": 11.3, "mean_absolute_difference_in_changes_between_members_as_percent_of_their_mean_size": 87.9}}}, {"quantity": "the film's gap, in eV", "methods_and_checks": ["Single points, in VASP unless another code is named, on r²SCAN+rVV10 structures that the learned potential PET-MAD searched, at 0 K with static nuclei. One-shot HSE06 is HSE06's energy and levels on r²SCAN+rVV10's orbitals, without self-consistency. The crystals' ionisation energies in HSE06, one-shot or self-consistent, against 9 from photoemission on oxides and GaN: 7% off on average (our mark is 10%), and 3 are too large in size; the changes between them are 71% off (mark 50%), and 24 of 27 go the right way. This missed our marks. A search with twice the effort, from another seed, found a lower form, by over 0.02 J/m², in 3 of 34 films with an ending or moved ions that keep their phase. The largest gain was 0.09 J/m², or 8% of their mean surface energy. The records give the forms so found, but a film with no such start may have missed as much. One-shot gaps are wider than self-consistent ones by 10% in TiO2, 32% in CeO2, and within 5% of them in our other compounds that had both."], "members": [{"member": "2 layers", "note": "A film that we count as having left this phase is 0.19 J/m² lower in r²SCAN+rVV10. Any faces with which it leaves its phase are passed over, so its faces needn't be those that it has at other thicknesses.", "r²SCAN+rVV10": 5.47, "one-shot HSE06": 6.86, "HSE06": 6.75}, {"member": "3 layers", "note": "It was cut through a plane of cations, which left at least one face grooved or stepped, with its outer plane only partly filled. Its layers here are equal groups of cations in order of their heights as cut, and one may span two planes. It's so thin that our marks say little about its phase. It lies on another cut of the crystal than the one that breaks the fewest bonds, on which it ended higher or left its phase. Like films may lie on either cut, and a difference between them can be mainly due to that. The bare film that its change counts from lies on another cut of the crystal, so that change includes rearranging the film from one cut to the other. Its cut leaves two unlike faces.", "r²SCAN+rVV10": 5.34, "one-shot HSE06": 6.61, "HSE06": 6.51}, {"member": "5 layers", "note": "It was cut through a plane of cations, which left at least one face grooved or stepped, with its outer plane only partly filled. Its layers here are equal groups of cations in order of their heights as cut, and one may span two planes. It lies on another cut of the crystal than the one that breaks the fewest bonds, on which it ended higher or left its phase. Like films may lie on either cut, and a difference between them can be mainly due to that. The bare film that its change counts from lies on another cut of the crystal, so that change includes rearranging the film from one cut to the other. Its cut leaves two unlike faces.", "r²SCAN+rVV10": 4.66, "one-shot HSE06": 5.88}, {"member": "8 layers", "note": "It was cut through a plane of cations, which left at least one face grooved or stepped, with its outer plane only partly filled. Its layers here are equal groups of cations in order of their heights as cut, and one may span two planes. It lies on another cut of the crystal than the one that breaks the fewest bonds, on which it ended higher or left its phase. Like films may lie on either cut, and a difference between them can be mainly due to that. The bare film that its change counts from lies on another cut of the crystal, so that change includes rearranging the film from one cut to the other. Its cut leaves two unlike faces.", "r²SCAN+rVV10": 4.59, "one-shot HSE06": 5.8}], "agreement": {"margin": 0.05, "all methods": {"on_each_member's_sign": {"agree": 4, "disagree": 0}, "on_each_pair's_order": {"agree": 6, "disagree": 0}}, "one-shot HSE06 against r²SCAN+rVV10": {"on_each_member's_sign": {"agree": 4, "disagree": 0}, "on_each_pair's_order": {"agree": 6, "disagree": 0}, "mean_difference": 1.27, "mean_absolute_difference_as_percent_of_the_mean_size": 25.4, "mean_absolute_difference_in_changes_between_members_as_percent_of_their_mean_size": 17.8}, "HSE06 against r²SCAN+rVV10": {"on_each_member's_sign": {"agree": 2, "disagree": 0}, "on_each_pair's_order": {"agree": 1, "disagree": 0}, "mean_difference": 1.23, "mean_absolute_difference_as_percent_of_the_mean_size": 22.7, "mean_absolute_difference_in_changes_between_members_as_percent_of_their_mean_size": 84.6}}}, {"quantity": "the crystal's ionisation energy through the film's faces, as their mean, in eV", "methods_and_checks": ["Single points, in VASP unless another code is named, on r²SCAN+rVV10 structures that the learned potential PET-MAD searched, at 0 K with static nuclei. One-shot HSE06 is HSE06's energy and levels on r²SCAN+rVV10's orbitals, without self-consistency. The crystals' ionisation energies in HSE06, one-shot or self-consistent, against 9 from photoemission on oxides and GaN: 7% off on average (our mark is 10%), and 3 are too large in size; the changes between them are 71% off (mark 50%), and 24 of 27 go the right way. This missed our marks. A search with twice the effort, from another seed, found a lower form, by over 0.02 J/m², in 3 of 34 films with an ending or moved ions that keep their phase. The largest gain was 0.09 J/m², or 8% of their mean surface energy. The records give the forms so found, but a film with no such start may have missed as much. One-shot gaps are wider than self-consistent ones by 10% in TiO2, 32% in CeO2, and within 5% of them in our other compounds that had both."], "members": [{"member": "2 layers", "note": "A film that we count as having left this phase is 0.19 J/m² lower in r²SCAN+rVV10. Any faces with which it leaves its phase are passed over, so its faces needn't be those that it has at other thicknesses.", "r²SCAN+rVV10": 10.15, "one-shot HSE06": 10.88, "HSE06": 11.03}, {"member": "3 layers", "note": "It was cut through a plane of cations, which left at least one face grooved or stepped, with its outer plane only partly filled. Its layers here are equal groups of cations in order of their heights as cut, and one may span two planes. It's so thin that our marks say little about its phase. It lies on another cut of the crystal than the one that breaks the fewest bonds, on which it ended higher or left its phase. Like films may lie on either cut, and a difference between them can be mainly due to that. The bare film that its change counts from lies on another cut of the crystal, so that change includes rearranging the film from one cut to the other. Its cut leaves two unlike faces.", "r²SCAN+rVV10": 9.05, "one-shot HSE06": 9.78, "HSE06": 9.89}, {"member": "5 layers", "note": "It was cut through a plane of cations, which left at least one face grooved or stepped, with its outer plane only partly filled. Its layers here are equal groups of cations in order of their heights as cut, and one may span two planes. It lies on another cut of the crystal than the one that breaks the fewest bonds, on which it ended higher or left its phase. Like films may lie on either cut, and a difference between them can be mainly due to that. The bare film that its change counts from lies on another cut of the crystal, so that change includes rearranging the film from one cut to the other. Its cut leaves two unlike faces.", "r²SCAN+rVV10": 9.15, "one-shot HSE06": 9.89}, {"member": "8 layers", "note": "It was cut through a plane of cations, which left at least one face grooved or stepped, with its outer plane only partly filled. Its layers here are equal groups of cations in order of their heights as cut, and one may span two planes. It lies on another cut of the crystal than the one that breaks the fewest bonds, on which it ended higher or left its phase. Like films may lie on either cut, and a difference between them can be mainly due to that. The bare film that its change counts from lies on another cut of the crystal, so that change includes rearranging the film from one cut to the other. Its cut leaves two unlike faces.", "r²SCAN+rVV10": 9.13, "one-shot HSE06": 9.86}], "agreement": {"margin": 0.05, "all methods": {"on_each_member's_sign": {"agree": 4, "disagree": 0}, "on_each_pair's_order": {"agree": 5, "disagree": 0, "too_close_to_tell": 1}}, "one-shot HSE06 against r²SCAN+rVV10": {"on_each_member's_sign": {"agree": 4, "disagree": 0}, "on_each_pair's_order": {"agree": 5, "disagree": 0, "too_close_to_tell": 1}, "mean_difference": 0.732, "mean_absolute_difference_as_percent_of_the_mean_size": 7.8, "mean_absolute_difference_in_changes_between_members_as_percent_of_their_mean_size": 0.9}, "HSE06 against r²SCAN+rVV10": {"on_each_member's_sign": {"agree": 2, "disagree": 0}, "on_each_pair's_order": {"agree": 1, "disagree": 0}, "mean_difference": 0.86, "mean_absolute_difference_as_percent_of_the_mean_size": 9.0, "mean_absolute_difference_in_changes_between_members_as_percent_of_their_mean_size": 3.6}}}, {"quantity": "the energy of the change from the bare film, against free HF and H2O at 0 K, in eV for each (O replaced by 2 F)", "methods_and_checks": ["Single points, in VASP unless another code is named, on r²SCAN+rVV10 structures that the learned potential PET-MAD searched, at 0 K with static nuclei. One-shot HSE06 is HSE06's energy and levels on r²SCAN+rVV10's orbitals, without self-consistency. It hasn't been checked against measurements. A search with twice the effort, from another seed, found a lower form, by over 0.02 J/m², in 3 of 34 films with an ending or moved ions that keep their phase. The largest gain was 0.09 J/m², or 8% of their mean surface energy. The records give the forms so found, but a film with no such start may have missed as much."], "members": [{"member": "2 layers", "note": "A film that we count as having left this phase is 0.19 J/m² lower in r²SCAN+rVV10. Any faces with which it leaves its phase are passed over, so its faces needn't be those that it has at other thicknesses.", "r²SCAN+rVV10": -1.814, "r²SCAN": -1.728, "PBEsol": -1.503, "LDA": -1.812, "one-shot HSE06": -1.48, "HSE06": -1.479}, {"member": "3 layers", "note": "It was cut through a plane of cations, which left at least one face grooved or stepped, with its outer plane only partly filled. Its layers here are equal groups of cations in order of their heights as cut, and one may span two planes. It's so thin that our marks say little about its phase. It lies on another cut of the crystal than the one that breaks the fewest bonds, on which it ended higher or left its phase. Like films may lie on either cut, and a difference between them can be mainly due to that. The bare film that its change counts from lies on another cut of the crystal, so that change includes rearranging the film from one cut to the other. Its cut leaves two unlike faces.", "r²SCAN+rVV10": -1.916, "r²SCAN": -1.876, "PBEsol": -1.651, "LDA": -1.876, "one-shot HSE06": -1.702, "HSE06": -1.704}, {"member": "5 layers", "note": "It was cut through a plane of cations, which left at least one face grooved or stepped, with its outer plane only partly filled. Its layers here are equal groups of cations in order of their heights as cut, and one may span two planes. It lies on another cut of the crystal than the one that breaks the fewest bonds, on which it ended higher or left its phase. Like films may lie on either cut, and a difference between them can be mainly due to that. The bare film that its change counts from lies on another cut of the crystal, so that change includes rearranging the film from one cut to the other. Its cut leaves two unlike faces.", "r²SCAN+rVV10": -1.925, "r²SCAN": -1.886, "PBEsol": -1.653, "LDA": -1.879, "one-shot HSE06": -1.699}, {"member": "8 layers", "note": "It was cut through a plane of cations, which left at least one face grooved or stepped, with its outer plane only partly filled. Its layers here are equal groups of cations in order of their heights as cut, and one may span two planes. It lies on another cut of the crystal than the one that breaks the fewest bonds, on which it ended higher or left its phase. Like films may lie on either cut, and a difference between them can be mainly due to that. The bare film that its change counts from lies on another cut of the crystal, so that change includes rearranging the film from one cut to the other. Its cut leaves two unlike faces.", "r²SCAN+rVV10": -1.926, "r²SCAN": -1.885, "PBEsol": -1.654, "LDA": -1.882, "one-shot HSE06": -1.698}], "agreement": {"margin": 0.03, "all methods": {"on_each_member's_sign": {"agree": 4, "disagree": 0}, "on_each_pair's_order": {"agree": 3, "disagree": 0, "too_close_to_tell": 3}}, "r²SCAN against r²SCAN+rVV10": {"on_each_member's_sign": {"agree": 4, "disagree": 0}, "on_each_pair's_order": {"agree": 3, "disagree": 0, "too_close_to_tell": 3}, "mean_difference": 0.0515, "mean_absolute_difference_as_percent_of_the_mean_size": 2.7, "mean_absolute_difference_in_changes_between_members_as_percent_of_their_mean_size": 41.2}, "PBEsol against r²SCAN+rVV10": {"on_each_member's_sign": {"agree": 4, "disagree": 0}, "on_each_pair's_order": {"agree": 3, "disagree": 0, "too_close_to_tell": 3}, "mean_difference": 0.28, "mean_absolute_difference_as_percent_of_the_mean_size": 14.8, "mean_absolute_difference_in_changes_between_members_as_percent_of_their_mean_size": 40.0}, "LDA against r²SCAN+rVV10": {"on_each_member's_sign": {"agree": 4, "disagree": 0}, "on_each_pair's_order": {"agree": 3, "disagree": 0, "too_close_to_tell": 3}, "mean_difference": 0.033, "mean_absolute_difference_as_percent_of_the_mean_size": 1.7, "mean_absolute_difference_in_changes_between_members_as_percent_of_their_mean_size": 39.4}, "one-shot HSE06 against r²SCAN+rVV10": {"on_each_member's_sign": {"agree": 4, "disagree": 0}, "on_each_pair's_order": {"agree": 3, "disagree": 0, "too_close_to_tell": 3}, "mean_difference": 0.251, "mean_absolute_difference_as_percent_of_the_mean_size": 13.2, "mean_absolute_difference_in_changes_between_members_as_percent_of_their_mean_size": 104.9}, "HSE06 against r²SCAN+rVV10": {"on_each_member's_sign": {"agree": 2, "disagree": 0}, "on_each_pair's_order": {"agree": 1, "disagree": 0}, "mean_difference": 0.273, "mean_absolute_difference_as_percent_of_the_mean_size": 14.7, "mean_absolute_difference_in_changes_between_members_as_percent_of_their_mean_size": 120.6}}}, {"quantity": "the mean surface stress, in N/m", "methods_and_checks": ["Single points, in VASP unless another code is named, on r²SCAN+rVV10 structures that the learned potential PET-MAD searched, at 0 K with static nuclei. One-shot HSE06 is HSE06's energy and levels on r²SCAN+rVV10's orbitals, without self-consistency. It hasn't been checked against measurements. A search with twice the effort, from another seed, found a lower form, by over 0.02 J/m², in 3 of 34 films with an ending or moved ions that keep their phase. The largest gain was 0.09 J/m², or 8% of their mean surface energy. The records give the forms so found, but a film with no such start may have missed as much."], "members": [{"member": "2 layers", "note": "A film that we count as having left this phase is 0.19 J/m² lower in r²SCAN+rVV10. Any faces with which it leaves its phase are passed over, so its faces needn't be those that it has at other thicknesses.", "r²SCAN+rVV10": -0.72}, {"member": "3 layers", "note": "It was cut through a plane of cations, which left at least one face grooved or stepped, with its outer plane only partly filled. Its layers here are equal groups of cations in order of their heights as cut, and one may span two planes. It's so thin that our marks say little about its phase. It lies on another cut of the crystal than the one that breaks the fewest bonds, on which it ended higher or left its phase. Like films may lie on either cut, and a difference between them can be mainly due to that. The bare film that its change counts from lies on another cut of the crystal, so that change includes rearranging the film from one cut to the other. Its cut leaves two unlike faces.", "r²SCAN+rVV10": 0.01}, {"member": "5 layers", "note": "It was cut through a plane of cations, which left at least one face grooved or stepped, with its outer plane only partly filled. Its layers here are equal groups of cations in order of their heights as cut, and one may span two planes. It lies on another cut of the crystal than the one that breaks the fewest bonds, on which it ended higher or left its phase. Like films may lie on either cut, and a difference between them can be mainly due to that. The bare film that its change counts from lies on another cut of the crystal, so that change includes rearranging the film from one cut to the other. Its cut leaves two unlike faces.", "r²SCAN+rVV10": 1.45}, {"member": "8 layers", "note": "It was cut through a plane of cations, which left at least one face grooved or stepped, with its outer plane only partly filled. Its layers here are equal groups of cations in order of their heights as cut, and one may span two planes. It lies on another cut of the crystal than the one that breaks the fewest bonds, on which it ended higher or left its phase. Like films may lie on either cut, and a difference between them can be mainly due to that. The bare film that its change counts from lies on another cut of the crystal, so that change includes rearranging the film from one cut to the other. Its cut leaves two unlike faces.", "r²SCAN+rVV10": 1.44}]}]}